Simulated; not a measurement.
{"formula": "BiScF6", "space_group": "R-3", "property": "spin–orbit splittings at the band edges", "method": {"name": "r²SCAN with spin–orbit coupling", "program": "dft", "known_error": "In our tests on 11 semiconductors with no atom heavier than tellurium, r²SCAN's split-off energies were typically 5% under the measured ones (in Carrier and Wei, arXiv:cond-mat/0403409), while its gaps are usually too narrow, and its spin splittings have had only one test against measurement (Sakano et al., arXiv:1205.3005)."}, "notes": ["The bands, and so the gap, were made self-consistent with spin–orbit coupling, with no atom moved.", "The crystal has an inversion, which with time reversal keeps every level twofold, so no band's spins are split.", "Coordinates of k are in the reciprocal axes of the conventional cell.", "The remaining notes are on the crystal's structure and ground state.", "Without spin–orbit coupling, the gap in r²SCAN of a compound of Pb, Bi or Po can be far wider than the real one, as it is in PbTe and Bi₂Te₃.", "With spin–orbit coupling a gap in r²SCAN is usually too narrow, so it needn't be nearer the real one than the gap without."], "values": {"r²SCAN_gap_without_the_coupling_eV": 5.79, "r²SCAN_gap_with_the_coupling_eV": 4.69, "valence_top_at": "zone-boundary point k = (0, 0, 1.5)", "conduction_bottom_at": "zone-boundary point k = (0.5, 0, 0.5)", "valence_spin_splitting_meV": 0, "valence_spin_splitting_coefficient_α_eV_Å": 0, "conduction_spin_splitting_meV": 0, "conduction_spin_splitting_coefficient_α_eV_Å": 0}, "structure": {"cell": {"a": 5.719, "c": 14.936}, "sites": [["Bi", "3a", 0, 0, 0], ["Sc", "3b", 0, 0, 0.5], ["F", "18f", 0.0215, 0.4123, 0.2451]], "relaxed_in": "r²SCAN", "starting_structure": "a calculated one from the Alexandria database"}, "ground_state": {"method": "r²SCAN", "program": "dft", "energy_above_hull_meV_per_atom": 60, "magnetic_order": "none"}, "notes_on_the_results": {"notes": ["Without the coupling, the conduction edge at the zone-boundary point k = (0.5, 0, 0.5) has three levels within 459 meV. With it, the second pair of levels there lies 1.42 eV higher than the first, and the third 1.61 eV higher. The closest fit to one threefold level has a split-off energy of 1.48 eV. That doesn't count as a value, since levels so far apart may be unrelated, and fit by chance.", "Without the coupling, the valence edge isn't a threefold level that lies clear of the other bands, so it gets no split-off energy."]}, "run_times": {"this_property": ["r²SCAN+SOC single point with band energies (8 atoms, 4×4×4 k-mesh, with a search for the band edges over many further k-points): 5 s on 16 vCPUs (AMD EPYC)."]}}